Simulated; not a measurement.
{"formula": "YMgNi4", "space_group": "F-43m", "property": "surface energy and work function", "of": {"face": "(1 0 0)", "termination": "half a plane of Mg, with 2 Ni at 0.88 Å beneath it as cut"}, "method": {"name": "r²SCAN on a slab", "program": "dft", "known_error": "In our r²SCAN tests on four faces of Fe and Ni, work functions were 0.25 to 1.0 eV too low, and Fe's mean surface energy matched measurement; other magnets' are untested."}, "notes": ["The slab was started in the crystal's magnetic order, and no other was tried at the face.", "The surface stress is rough: in our test on one face of a metal, it went from 0.8 to 1.9 N/m with the mesh and the thickness.", "The cut leaves half of one plane on each side, and a face that ends in a whole plane can have very different values.", "The cut breaks 24.9 Mg–Ni (2.88 Å), 16.6 Ni–Ni (2.48 Å), 16.6 Y–Ni (2.88 Å) and 8.3 Y–Mg (3.01 Å) bonds per nm², for the two new faces together.", "The slab is bare and stoichiometric. A learned potential (PET-OMat) chose its cut and starting positions, from which r²SCAN relaxed it. A reconstruction may have been missed, and no other thickness was tried."], "caution": "The crystal's structure or ground state is in some doubt; see the notes after the results.", "values": {"surface_energy_J_per_m2": 1.82, "work_function_eV": 4.01, "tensile_surface_stress_averaged_over_directions_N_per_m": 1.3, "outer_atoms_move_out_from_slab_middle_A": {"Mg": -0.05}}, "structure": {"cell": {"a": 6.944}, "sites": [["Y", "4a", 0, 0, 0], ["Mg", "4c", 0.25, 0.25, 0.25], ["Ni", "16e", 0.6236, 0.6236, 0.6236]], "relaxed_in": "r²SCAN", "starting_structure": "a calculated one from the Materials Project", "slab": {"atoms": 36, "thickness_A": 10.4, "surface_cell": {"a": 6.94, "b": 6.94, "gamma": 90.0}}}, "ground_state": {"method": "r²SCAN", "program": "dft", "energy_above_hull_meV_per_atom": 0, "magnetic_order": "ferromagnetic", "kind_of_order_is_decided_in_this_method": false}, "notes_on_the_results": {"notes": ["Another cut of this face gives 1.9 J/m², as the mean of its two sides.", "Another cut of this face gives 1.88 J/m².", "The remaining notes are on the crystal's structure and ground state.", "The magnetic order is undecided, since the lowest states are too close to rank with confidence. DFT often gives a metal weak moments that the real one lacks, so this one's may not be real."]}, "run_times": {"this_property": ["The learned potential PET-OMat, first guess at the structure, which DFT may not use (6 atoms): 7 s on 4 vCPUs (AMD EPYC).", "The learned potential PET-OMat, screening and relaxations of candidate slabs, 3 runs (at most 96 atoms): from 58 s (1 face) to 2.5 min (7 faces) on 16 vCPUs (AMD EPYC), summing to 4.5 min.", "r²SCAN relaxation in a fixed cell, 8 runs (spin-polarised, cell with vacuum, 4 steps): from 47 s (18 atoms, 64 k-points) to 3.9 min (60 atoms, 20 k-points) on 16 vCPUs, summing to 14 min.", "r²SCAN single point, 12 runs (spin-polarised): from 18 s (18 atoms, 121 k-points, cell with vacuum) to 4.9 min (60 atoms, 42 k-points, cell with vacuum) on 16 vCPUs, summing to 22 min.", "r²SCAN single point, 2 runs (6 atoms, spin-polarised): 2.6 min (2,057 k-points) and 3.1 min (2,299 k-points) on 4 vCPUs (Intel Xeon).", "Together these used 11 vCPU-hours.", "These runs were for 8 cuts of its faces together."]}}